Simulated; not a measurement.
{"formula": "LaAlTe3", "space_group": "C2/m", "property": "relaxed structure and formation energy", "method": {"name": "r²SCAN+rVV10", "program": "dft", "known_error": "On compounds with a large volume per atom in our tests, it missed measured formation enthalpies by 0.06 eV per atom and volumes by 1.7% on average. Its competing phases and elements may have used any of our builds. Put on one zero, their energies agreed within 0.13 meV per atom in nine of ten, but about one magnetic run in fifty ended in another state."}, "notes": ["A learned potential took the relaxation's first steps, and DFT finished it. No distortion of lower symmetry was looked for, except any that an order of spins or orbitals brings, so the crystal may be unstable against one.", "The values with spin–orbit coupling rest on a further run, with no atom moved. All the others leave it out.", "The hull is built from a list of measured and predicted phases of these elements, in the same method. Most of those were relaxed by a learned potential and then loosely by DFT, which in a few left the potential's cell as it was.", "A label such as Te1 counts that element's sites, in the structure's order.", "The formation energy is relative to double hcp La, fcc Al and trigonal Te.", "Our list of phases has no other structure of this formula, so none was compared.", "Without spin–orbit coupling, a narrow gap in r²SCAN+rVV10 of a compound of Sb, Te, Hg or Tl can be too wide as well as too narrow."], "structure": {"cell": {"a": 13.844, "b": 9.915, "c": 4.786, "beta": 90.35}, "sites": [["La", "4i", 0.233, 0, 0.7628], ["Al", "4g", 0, 0.3128, 0], ["Te", "4i", 0.3976, 0, 0.2605], ["Te", "8j", 0.1415, 0.1972, 0.2606]], "relaxed_in": "r²SCAN+rVV10", "before_relaxation": {"source": "a calculated one from the Alexandria database", "space_group": "C2/m", "cell": {"a": 14.023, "b": 9.943, "c": 4.808, "beta": 90.74}, "sites": [["La", "4i", 0.2345, 0, 0.7621], ["Al", "4g", 0, 0.3121, 0], ["Te", "4i", 0.3981, 0, 0.2622], ["Te", "8j", 0.1436, 0.1976, 0.2592]]}}, "values": {"formation_energy_eV_per_atom": -1.138, "energy_above_hull_meV_per_atom": 68, "cohesive_energy_eV_per_atom": 4.23, "band_gap_eV": 0.99, "gap_is_direct": false, "least_direct_gap_eV": 1.17, "density_g_per_cm3": 5.55, "volume_Å3_per_atom": 32.85, "magnetic_order": "none", "formation_energy_with_spin_orbit_eV_per_atom": -1.129, "band_gap_with_spin_orbit_eV": 0.92, "least_direct_gap_with_spin_orbit_eV": 0.92, "dimensions_of_bonding": 3, "is_polar": false, "nearest_neighbours_Å": {"Al–Te": 2.58, "La–Te": 3.29}, "neighbours": {"La": "8 Te at 3.29 to 3.47 Å", "Al": "4 Te (2 at 2.58 and 2 at 2.65 Å) [AlTe₄, with angles of 91, 98, 119 and 127°]", "Te1": "2 Al at 2.65 Å (89° apart) and 2 La at 3.29 and 3.32 Å", "Te2": "1 Al at 2.58 Å and 3 La (2 at 3.34 and 1 at 3.47 Å)"}, "shortest_distances_of_other_pairs_Å": {"Al–Al": 3.71}, "lowest_mixture_of_other_formulas": [{"formula": "Al2Te3", "space_group": "P2_1/c", "share_of_atoms": 0.5, "formation_energy_eV_per_atom": -0.526, "structure_is_from": "the Materials Project"}, {"formula": "La2Te3", "space_group": "Pnma", "share_of_atoms": 0.5, "formation_energy_eV_per_atom": -1.885, "structure_is_by_analogy": true}], "energy_above_that_mixture_meV_per_atom": 68}, "notes_on_the_results": {"notes": ["Through its 8 Te, La shares faces with 2 La, edges with 4 La and 2 Al, and corners with 6 Al. Through its 4 Te, Al shares edges with 2 La and 1 Al, and corners with 6 La.", "No moments survive from a start with parallel spins.", "The band gap is indirect, from the zone-boundary point k = (1, 0, 0) to Γ. The least direct gap lies at Γ. Here k is in the reciprocal axes of the conventional cell."]}, "run_times": {"relaxation_and_ground_state": ["The learned potential PET-MAD, first guess at the structure, which DFT may not use (10 atoms): 11 s on 4 vCPUs (Intel Xeon).", "r²SCAN+rVV10 single point, 2 runs (10 atoms): 13 s (40 k-points) and 19 s (30 k-points, spin-polarised) on 4 vCPUs (AMD EPYC).", "r²SCAN+rVV10 single point (10 atoms, 120 k-points): 9 s on 16 vCPUs (AMD EPYC).", "r²SCAN+rVV10 relaxation (10 atoms, 30 k-points, 8 steps): 11 s on 16 vCPUs (AMD EPYC).", "r²SCAN+rVV10 single point with band energies (10 atoms, 80 k-points, bands at 122 k-points): 12 s on 16 vCPUs (AMD EPYC).", "r²SCAN+rVV10 single point with band energies (10 atoms, 80 k-points, bands at 10 k-points): 15 s on 4 vCPUs (AMD EPYC).", "r²SCAN+rVV10+SOC single point with band energies (10 atoms, 40 k-points, bands at 11 k-points): 18 s on 16 vCPUs (AMD EPYC).", "Together these used 17 vCPU-minutes."]}}